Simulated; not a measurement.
{"formula": "Fe2Ni3Pt", "space_group": "C2/m", "property": "magnetocrystalline anisotropy and orbital moments", "method": {"name": "r²SCAN with spin–orbit coupling, in the projected form, by second variation, summed by tetrahedra, without the spins' canting", "program": "dft", "known_error": "On 20 ferromagnetic metals in our tests, given their measured structures and orders, it had the measured easy direction for 16 and the anisotropy constant within a factor of two for 10, but another order can reverse its sign. r²SCAN has no unique form for spins that can tilt. On 60 random magnets with small cells, in the DFT code but with smearing, older PAW data and coarser k-meshes, the spin–orbit part in its multicollinear form, which we trust less, differed from the projected form's by a median of 21%, and had the other sign for 6."}, "notes": ["The anisotropy field is 2K/M, the magnetic hardness is √(K/μ₀M²), and the bound on the energy product is for a coercivity as large as that field.", "With so heavy an element, second variation can be a third off a self-consistent result.", "The anisotropy is for 0 K, and includes the dipolar energy. We haven't tested the orbital moments against measurements.", "An element's sites are numbered as they come in the structure.", "The remaining notes are on the crystal's structure and ground state.", "r²SCAN puts the magnetic metals Cr, Fe and Co too low in energy beside many of their compounds, so one that has been made can seem unstable, most of all where that element is among its competing phases.", "r²SCAN can give a metal moments that are too large, or that the real one lacks, and can choose the wrong order."], "values": {"anisotropy_constant_MJ_per_m3": 0.2, "anisotropy_energy_meV_per_magnetic_atom": 0.017, "easy_axis": "b", "hard_axis": "a", "direction_is_clear_of_the_k_point_error": true, "anisotropy_field_T": 0.35, "magnetic_hardness_parameter": 0.35, "bound_on_the_energy_product_kJ_per_m3": 293, "spin_magnetisation_T": 1.4, "orbital_moments_μB": {"spins along b": {"Fe1": 0.066, "Fe2": 0.065, "Ni1": 0.042, "Ni2": 0.047, "Ni3": 0.043, "Pt": 0.093}, "spins along [0.31 0 1]": {"Fe1": 0.066, "Fe2": 0.068, "Ni1": 0.041, "Ni2": 0.057, "Ni3": 0.051, "Pt": 0.085}}}, "structure": {"cell": {"a": 13.193, "b": 3.554, "c": 7.369, "beta": 123.88}, "sites": [["Fe", "4i", 0.0871, 0, 0.2306], ["Fe", "4i", 0.2595, 0, 0.1513], ["Ni", "4i", 0.0838, 0, 0.6978], ["Ni", "4i", 0.2481, 0, 0.6187], ["Ni", "4i", 0.4182, 0, 0.5411], ["Pt", "4i", 0.4108, 0, 0.0395]], "relaxed_in": "r²SCAN", "starting_structure": "a calculated one from the Alexandria database"}, "ground_state": {"method": "r²SCAN", "program": "dft", "energy_above_hull_meV_per_atom": 64, "magnetic_order": "ferromagnetic"}, "notes_on_the_results": {"notes": ["Spin–orbit coupling is added to the collinear state by second variation. In r²SCAN the spin moments within atomic spheres are Fe1 3.16, Fe2 3.16, Ni1 0.78, Ni2 0.80, Ni3 0.78, Pt 0.38 μB. The magnetic atoms are taken to be those of Fe1, Fe2, Ni1, Ni2 and Ni3.", "The easiest direction is b. Spins along [0.31 0 1] cost 0.0175 meV per magnetic atom more, and along a, the hardest, 0.1690. The barrier between the first two is K = 0.195 MJ/m³, to within about 0.053 from the k-points and how they are summed.", "In meV per magnetic atom, the energy along [0.31 0 1] less that along b is made of +0.0284 from spin–orbit coupling in second variation with smearing, −0.0096 from removing the smearing and −0.0013 from the dipolar fields between the atoms (without a sample's shape). Half the change in each element's spin–orbit energy is Fe −0.0326, Ni +0.0570, Pt −0.0004. That splits what two elements cause together equally between them, and would add up to the first part if second order were exact.", "Orbital moments are means over a site's atoms, projected on orthogonalised (Löwdin) atomic orbitals, in second variation, and positive where parallel to the atom's spin.", "The dipolar part is summed over the spin density of the run without spin–orbit coupling. It leaves out each atom's field on itself, taking an atom to be all the points that lie nearest to it. With touching spheres as the atoms, it would be −0.0012 meV per magnetic atom, in place of −0.0013.", "In its projected form, r²SCAN sees the spin density only along the direction that is being tested, so a tilt of the spins away from that direction has no exchange field. Symmetry lets the spins cant when they lie along some of these directions. The projected form leaves out the energy of that canting, which can exceed the whole anisotropy, and reverse its sign.", "The finest k-mesh has 7,776 points. The directions' energies are summed on it by tetrahedra, which have no smearing but converge more slowly with the k-mesh. The density, the spin and orbital moments and the elements' shares have a Gaussian smearing of 0.1 eV. The PAW data and the cutoff, of 627 eV, are the defaults of the DFT code."]}, "run_times": {"this_property": ["r²SCAN single point (12 atoms, 288 k-points, spin-polarised): 65 s on 8 vCPUs (Intel Xeon).", "NumPy and SciPy, dipolar sum over the spin density: 7 s on 8 vCPUs (Intel Xeon).", "r²SCAN single point with force-theorem magnetic anisotropy, continued from the converged state, 2 runs (12 atoms, 288 k-points, spin-polarised): 12 min (2,304-point k-mesh for the non-self-consistent bands) and 29 min (7,776-point k-mesh for the non-self-consistent bands) on 8 vCPUs (Intel Xeon).", "Together these used 5.6 vCPU-hours."]}}